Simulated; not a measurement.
{"formula": "Nd2SiO5", "space_group": "P2_1/c", "property": "elastic stiffness", "method": {"name": "r²SCAN, from the stresses under strains of about 1% with the atoms relaxed, at 0 K", "program": "our DFT code", "known_error": "In our tests of r²SCAN on semiconductors and insulators without moments, the bulk modulus was typically 6% from the measured one (167 crystals), and the shear modulus 4%, mostly too high (57)."}, "notes": ["The constants are the independent ones, in Voigt's notation, with x along a and y in the plane of a and b.", "The first three moduli are a polycrystal's, as Hill's means of Reuss's and Voigt's bounds, and they give the sound speeds and the Debye temperature. The hydrostatic bulk modulus is a single crystal's, in the limit of zero pressure. The minimum conductivity is Cahill's estimate of what vibrations alone would carry in the same solid fully disordered, at high temperature, and isn't the crystal's.", "An elastically stable crystal can still have unstable vibrations.", "With 4f held in the core, any softening from those electrons' order or their response to a strain is left out. In our tests on 19 such crystals of trivalent lanthanides, eight of them elements, the bulk modulus was typically 4% from the measured one.", "The remaining notes are on the crystal's structure and ground state.", "Nd is calculated as trivalent, with its 4f electrons held in the core, so their moment and levels are left out. Its PAW file is pslibrary's, regenerated with an added f projector that was set by agreement with VASP.", "The gap in r²SCAN is usually too narrow, but the 4f levels that are left out, above all Pr's and Tb's, can really lie inside a wide gap, and make the real one narrower still."], "caution": "Some of these results are doubtful; see the notes after them.", "values": {"bulk_modulus_GPa": 114, "shear_modulus_GPa": 53.2, "young_modulus_GPa": 138, "poisson_ratio": 0.3, "elastically_stable": true, "elastic_constants_GPa": {"C11": 197, "C12": 89.6, "C13": 107, "C22": 103, "C23": 110, "C33": 262, "C44": 81.7, "C55": 76.2, "C66": 73.3, "C15": -1.6, "C25": 17.5, "C35": 2.4, "C46": 11.4}, "density_g_per_cm3": 5.95, "hydrostatic_bulk_modulus_GPa": 97.7, "bulk_modulus_bounds_GPa": [97.7, 131], "shear_modulus_bounds_GPa": [43.2, 63.3], "universal_anisotropy_index": 2.7, "bulk_over_shear_modulus": 2.14, "young_moduli_along_x_y_z_GPa": [115, 40.0, 141], "linear_compressibilities_along_x_y_z_per_TPa": [0.86, 10.2, -0.79], "longitudinal_sound_speed_km_per_s": 5.58, "transverse_sound_speed_km_per_s": 2.99, "mean_sound_speed_km_per_s": 3.34, "debye_temperature_K": 414, "minimum_lattice_thermal_conductivity_W_per_m_K": 1.1}, "structure": {"cell": {"a": 9.267, "b": 7.298, "c": 6.899, "beta": 108.3}, "sites": [["Nd", "4e", 0.0218, 0.124, 0.2348], ["Nd", "4e", 0.39, 0.1522, 0.0923], ["Si", "4e", 0.2985, 0.5826, 0.0436], ["O", "4e", 0.1169, 0.1231, 0.9536], ["O", "4e", 0.1182, 0.6347, 0.9937], ["O", "4e", 0.2956, 0.0692, 0.3655], ["O", "4e", 0.3653, 0.0389, 0.7512], ["O", "4e", 0.4069, 0.7434, 0.5584]], "relaxed_in": "r²SCAN", "starting_structure": "a calculated one from the Materials Project"}, "ground_state": {"method": "r²SCAN", "program": "our DFT code", "energy_above_hull_meV_per_atom": 0, "magnetic_order_without_4f_moments": "none"}, "notes_on_the_results": {"notes": ["The crystal is so anisotropic that its polycrystal's shear modulus, and what follows from that, is only a rough guide.", "The remaining notes are on the crystal's structure and ground state.", "Learned potentials relaxed some other structures of this formula and put them higher, and DFT didn't calculate them, so one may still be lower."]}, "run_times": {"this_property": ["Our DFT code, r²SCAN relaxation in a fixed cell for the elastic constants, 9 runs (32 atoms, 48 k-points): from 20 s (3 steps) to 40 s (5 steps) on 16 vCPUs (AMD EPYC), summing to 4.7 min."]}}